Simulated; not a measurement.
{"formula": "TlBaPS4", "space_group": "P2_1/m", "property": "band gap under pressure", "method": {"name": "r²SCAN+rVV10, from cells of slightly less and more volume with the shape and atoms relaxed, at 0 K", "program": "dft", "known_error": "In our tests of r²SCAN on nine mostly stiff crystals without moments, the gap's dE/d ln V was on average 1.0 eV from the measured one and its dE/dP 7 meV per GPa, though a soft crystal's error per GPa can be many times that."}, "notes": ["The slopes leave out spin–orbit coupling, which can change them.", "The remaining notes are on the crystal's structure and ground state.", "The gap in r²SCAN+rVV10 is typically 20 to 30% too narrow, by our tests."], "values": {"gap_slope_with_pressure_meV_per_GPa": -96.5, "gap_slope_with_log_volume_eV": 2.01, "least_direct_gap_slope_with_log_volume_eV": 1.65, "hydrostatic_bulk_modulus_GPa": 20.9}, "structure": {"cell": {"a": 6.616, "b": 6.679, "c": 8.879, "beta": 107.82}, "sites": [["Tl", "2e", 0.2028, 0.25, 0.4203], ["Ba", "2e", 0.2769, 0.25, 0.9652], ["P", "2e", 0.6781, 0.25, 0.7761], ["S", "2e", 0.8183, 0.25, 0.0202], ["S", "2e", 0.8927, 0.25, 0.6559], ["S", "4f", 0.5155, 0.5044, 0.2777]], "relaxed_in": "r²SCAN+rVV10", "starting_structure": "a calculated one from the Alexandria database"}, "ground_state": {"method": "r²SCAN+rVV10", "program": "dft", "energy_above_hull_meV_per_atom": 0, "band_gap_eV": 2.36, "band_gap_with_spin_orbit_eV": 2.28, "magnetic_order": "none"}, "notes_on_the_results": {"notes": ["With 2% less and more volume (steps of 0.02 in ln V), and the shape and atoms relaxed, the pressure changes by +0.45 and −0.39 GPa, which is a bulk modulus of 20.9 GPa. Each 1% of volume changes a by 0.37%, b by 0.18% and c by 0.37%, and the angles too.", "The r²SCAN+rVV10 gap changes by −39 meV when squeezed and by +42 meV when stretched, so dE/d ln V is 2.01 eV and dE/dP is −96.5 meV per GPa.", "The least direct gap changes by −31 meV when squeezed and by +35 meV when stretched, so its dE/d ln V is 1.65 eV and its dE/dP is −78.9 meV per GPa."]}, "run_times": {"this_property": ["r²SCAN+rVV10 relaxation in a fixed cell, 9 runs (14 atoms, 96 k-points): from 10 s (1 step) to 29 s (6 steps) on 16 vCPUs (Intel Xeon), summing to 2.8 min.", "r²SCAN+rVV10 single point with band energies, 3 runs (14 atoms, 24 k-points): from 10 s (bands at 50 k-points) to 12 s (bands at 57 k-points) on 16 vCPUs (Intel Xeon), summing to 33 s.", "Together these used 54 vCPU-minutes."]}}